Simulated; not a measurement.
{"formula": "Ca7H12Cl2", "space_group": "P-6", "property": "dielectric response", "method": {"name": "r²SCAN perturbation theory, at 0 K", "program": "dft", "known_error": "In our tests against measurements, in r²SCAN, electronic permittivities of main-group and closed-shell compounds were typically 4% too high (65 crystals), and static ones under 20 were 4% off (85, mostly measured at room temperature)."}, "notes": ["The indices and the reflectance, at normal incidence, hold well below the gap and above the vibrations, and the polarisability is by Clausius and Mossotti's relation. A single permittivity is a mean over directions, and the single index and the reflectance follow from the mean electronic permittivity. The principal indices are listed lowest first, and the birefringence is their spread.", "Tensors have x along a and y in the plane of a and b, and a Born tensor is that of the atom at its site's listed position, with a row for each direction of the field. An element's sites are numbered in the structure's order.", "The listed frequencies are harmonic, at Γ and transverse, with each degenerate set given once. Stability away from Γ wasn't calculated.", "The static permittivity is for a cell that keeps its shape, so it leaves out any part from a piezoelectric strain.", "The remaining notes are on the crystal's structure and ground state.", "The gap in r²SCAN is typically 20 to 30% too narrow, by our tests."], "structure": {"cell": {"a": 9.296, "c": 3.664}, "sites": [["Ca", "1a", 0, 0, 0], ["Ca", "3j", 0.4112, 0.1054, 0], ["Ca", "3k", 0.1149, 0.7181, 0.5], ["H", "3j", 0.1174, 0.2752, 0], ["H", "3j", 0.4232, 0.3647, 0], ["H", "3k", 0.0476, 0.4386, 0.5], ["H", "3k", 0.2152, 0.1144, 0.5], ["Cl", "1c", "1/3", "2/3", 0], ["Cl", "1f", "2/3", "1/3", 0.5]], "relaxed_in": "r²SCAN", "starting_structure": "a calculated one from the Materials Project"}, "values": {"static_permittivity": 10.2, "electronic_permittivity": 3.93, "ionic_permittivity": 6.29, "refractive_index": 1.98, "principal_refractive_indices": [1.965, 1.99, 1.99], "birefringence": 0.025, "reflectance_below_the_gap": 0.108, "electronic_polarisability_Å3_per_formula_unit": 32.3, "static_permittivity_tensor": [[10.3, 0, 0], [0, 10.3, 0], [0, 0, 10.1]], "electronic_permittivity_tensor": [[3.96, 0, 0], [0, 3.96, 0], [0, 0, 3.86]], "born_charges_e": [{"site": "Ca1", "mean": 1.94, "tensor": [[1.94, 0.09, 0], [-0.09, 1.94, 0], [0, 0, 1.95]]}, {"site": "Ca2", "mean": 2.07, "tensor": [[2.11, 0, 0], [0.07, 2.05, 0], [0, 0, 2.03]]}, {"site": "Ca3", "mean": 2.09, "tensor": [[2.06, -0.04, 0], [-0.04, 2.11, 0], [0, 0, 2.1]]}, {"site": "H1", "mean": -0.95, "tensor": [[-0.97, -0.04, 0], [-0.04, -0.97, 0], [0, 0, -0.92]]}, {"site": "H2", "mean": -0.99, "tensor": [[-1.02, -0.02, 0], [-0.02, -1.01, 0], [0, 0, -0.93]]}, {"site": "H3", "mean": -0.95, "tensor": [[-0.94, 0, 0], [0, -0.99, 0], [0, 0, -0.93]]}, {"site": "H4", "mean": -1.01, "tensor": [[-1.02, -0.02, 0], [-0.01, -0.95, 0], [0, 0, -1.05]]}, {"site": "Cl1", "mean": -1.37, "tensor": [[-1.34, 0, 0], [0, -1.34, 0], [0, 0, -1.42]]}, {"site": "Cl2", "mean": -1.34, "tensor": [[-1.3, 0.02, 0], [-0.02, -1.3, 0], [0, 0, -1.43]]}], "infrared_active_frequencies_cm-1": [109, 139, 143, 152, 173, 175, 188, 189, 233, 247, 591, 617, 779, 846, 863, 912, 933, 954, 1003, 1010, 1043, 1118], "permittivity_that_each_adds": [0.06, 0.16, 0.08, 0.35, 0.92, 0.25, 0.0, 0.22, 0.01, 0.07, 1.31, 1.14, 0.92, 0.17, 0.27, 0.04, 0.13, 0.01, 0.02, 0.09, 0.04, 0.04], "other_optical_frequencies_cm-1": [134, 138, 157, 160, 227, 244, 650, 735, 746, 827, 834, 899, 926, 949, 1002, 1008, 1099, 1163], "highest_polar_longitudinal_frequency_cm-1": 1158}, "ground_state": {"method": "r²SCAN", "program": "dft", "energy_above_hull_meV_per_atom": 0, "magnetic_order": "none"}, "notes_on_the_results": {"notes": ["Of the 6.29 that the ions add to the mean permittivity, 1.31 comes from the vibration at 591 cm⁻¹ (kinetic energy 98% H), 1.14 from that at 617 cm⁻¹ (97% H) and 0.92 from that at 173 cm⁻¹ (67% Cl and 33% Ca). The lowest vibration that adds 0.1 or more is at 139 cm⁻¹ (66% Ca and 33% Cl), and adds 0.16. The polar vibrations' mean frequency, weighted by what each adds and taken over inverse squares, is 274 cm⁻¹. That leaves out those under 139 cm⁻¹, which together add only 0.06.", "The lowest optical vibration's kinetic energy is 92% Ca, and the highest one's 99% H."]}, "run_times": {"this_property": ["r²SCAN DFPT Γ-point phonons, permittivity and Born charges with their ground state (21 atoms, 63 k-points, further k-points of its own for the field's response): 29 s on 16 vCPUs (AMD EPYC)."]}}